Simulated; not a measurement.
{"formula": "V23C6", "space_group": "Fm-3m", "property": "magnetic moments under pressure", "method": {"name": "r²SCAN, from cells of slightly less and more volume with the shape and atoms relaxed, at 0 K", "program": "dft", "known_error": "In our tests of r²SCAN on three strongly magnetic metals, the net moment's fall with pressure was within 12% of the measured one in two of them, but three times too small in YFe₂, and in 29 crystals whose d ln m/d ln V was 1 or more, another meta-GGA found no magnetic order in half, and typically differed by a factor of two in the rest."}, "caution": "The crystal's structure or ground state is in some doubt; see the notes after the results.", "structure": {"cell": {"a": 10.955}, "sites": [["V", "4a", 0, 0, 0], ["V", "8c", 0.25, 0.25, 0.25], ["V", "32f", 0.3852, 0.3852, 0.3852], ["V", "48h", 0, 0.172, 0.172], ["C", "24e", 0.274, 0, 0]], "relaxed_in": "r²SCAN", "starting_structure": "a guess, made by putting other elements into another crystal's structure, and relaxing or resizing it with learned potentials"}, "values": {"log_moment_slope_with_log_volume": null, "hydrostatic_bulk_modulus_GPa": 240}, "ground_state": {"method": "r²SCAN", "program": "dft", "energy_above_hull_meV_per_atom": 17, "magnetic_order": "antiferromagnetic", "kind_of_order_is_decided_in_this_method": false}, "notes_on_the_results": {"notes": ["With 2% less and more volume (steps of 0.02 in ln V), and the shape and atoms relaxed, in the same magnetic order, the pressure changes by +5.00 and −4.58 GPa, which is a bulk modulus of 240 GPa.", "The moments are lost when squeezed, so no slope is given. From the squeezed cell to the stretched one, the integral of the spin density's size is 0.000, 0.071 and 0.109 μB per atom.", "The remaining notes are on the crystal's structure and ground state.", "The magnetic order is undecided, since the lowest states are too close to rank with confidence. DFT often gives a metal weak moments that the real one lacks, so this one's may not be real."]}, "run_times": {"this_property": ["r²SCAN relaxation in a fixed cell, 4 runs (29 atoms, 7×7×7 k-mesh, spin-polarised): from 99 s (3 steps) to 2.4 min (4 steps) on 16 vCPUs (AMD EPYC), summing to 7.7 min."]}}